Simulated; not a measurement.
{"formula": "RbO2H2F", "space_group": "P-42_1m", "property": "lattice thermal conductivity", "of": {"temperature_K": 600}, "method": {"name": "the phonons' Boltzmann equation with three-phonon, four-phonon and isotope scattering, and wave-like tunnelling between branches, on forces from r²SCAN", "program": "The DFT code, phono3py 4.13 and FourPhonon 1.3, with our own scripts for the force constants", "known_error": "In our tests near 300 K, some in PBEsol, crystals that were too anharmonic for this method or had imaginary modes came out at 0.3 to 4 times the measured value."}, "notes": ["An element's sites are numbered in the order in which the structure lists them.", "Wavevectors q are in the reciprocal axes of the conventional cell.", "The remaining notes are on the crystal's structure and ground state.", "The gap in r²SCAN is typically 20 to 30% too narrow, by our tests."], "caution": "Some of these results are doubtful; see the notes after them.", "values": {"conductivity_W_per_m_K": null}, "structure": {"cell": {"a": 12.062, "c": 4.346}, "sites": [["Rb", "2a", 0, 0, 0], ["Rb", "2c", 0, 0.5, 0.2679], ["Rb", "4e", 0.2355, 0.7355, 0.2547], ["O", "8f", 0.0022, 0.2122, 0.3599], ["O", "8f", 0.0083, 0.2179, 0.6937], ["H", "8f", 0.038, 0.7147, 0.7361], ["H", "8f", 0.0682, 0.2585, 0.3007], ["F", "4e", 0.1124, 0.6124, 0.7782], ["F", "4e", 0.3344, 0.8344, 0.7615]], "relaxed_in": "r²SCAN", "starting_structure": "a measured one from the Crystallography Open Database"}, "ground_state": {"method": "r²SCAN", "program": "dft", "energy_above_hull_meV_per_atom": 146, "magnetic_order": "none"}, "notes_on_the_results": {"notes": ["The conductivity isn't settled, since in displacements as large as thermal motion's at 600 K the cubic forces are 32.7% of the harmonic ones, and we trust force constants of the lattice at rest only up to 30%. The fitted force constants give no imaginary phonon.", "Its phonons' widths are on average 59.4% of their frequencies, counting none as over 100%, where we trust this perturbation theory only up to 8%. Without four-phonon scattering, whose calculated rates are unsure once they are so high, the mean width would be 13.1%. The solution itself came to 1.88 W/(m K), as a mean over directions. That and the figures below may be far off, and count as no values. In our tests, crystals that were too anharmonic mostly came out at 0.4 to 0.9 times their measured conductivities, but CuI at 4 times. The force constants were fitted to the forces in 36 randomly displaced supercells, with Born charges found by perturbation theory with r²SCAN.", "By direction, the solution came to 2.11 W/(m K) in the plane of a and b, and 1.43 along c.", "The heat capacity is 2.38 MJ/(m³ K). In displacements as large as classical thermal motion's, the cubic forces are 33% of the harmonic ones. The strongest bonds set that figure, which says little of a loosely held atom. Over all the modes, most of which carry little heat, the phonons' widths are on average 59.4% of their frequencies, and would be 13.1% without four-phonon scattering. Four-phonon collisions make 61% of the scattering of those that carry the heat.", "Half of the heat is carried by phonons below 31 cm⁻¹, and nine tenths below 233, in a spectrum that reaches 3174 and whose widest gap runs from 1557 to 2889. Half is carried by free paths of over 0.79 nm, in modes that hold 0.72% of the heat capacity. Half is carried by phonons that are faster than 1.6 km/s, and half by those that live longer than 0.49 ps. These medians follow whichever modes still carry the heat, so more scattering can raise them.", "By frequency, in steps of 50 cm⁻¹ from zero, the shares of the heat are 67, 18, 2, 1, 2, 0, 0, 3 and 5%, with 1% above 450. By branch, counted from the lowest at each wavevector, the first 6 carry 20, 21, 14, 6, 2 and 2%, and the other 138 together 37%.", "These are the 8 modes with the largest shares of the heat on this mesh of 99 wavevectors, each with its number of equivalent wavevectors, its frequency, speed and lifetime, and their joint share: branch 3 at q = (0, 0, 1/11), ×2, 24 cm⁻¹, 3.4 km/s, 2.6 ps, 9.3%; branch 2 at q = (1/3, 0, 0), ×4, 19 cm⁻¹, 1.9 km/s, 1.8 ps, 6.3%; branch 2 at q = (1/3, 0, 1/11), ×8, 23 cm⁻¹, 1.8 km/s, 1.1 ps, 5.5%; branch 1 at q = (1/3, 0, 1/11), ×8, 20 cm⁻¹, 1.7 km/s, 1.2 ps, 5.2%; branch 4 at q = (1/3, 0, 0), ×4, 31 cm⁻¹, 2.8 km/s, 0.49 ps, 3.8%; branch 1 at q = (1/3, 0, 0), ×4, 15 cm⁻¹, 1.7 km/s, 1.3 ps, 3.8%; branch 1 at q = (0, 0, 1/11), ×2, 12 cm⁻¹, 1.8 km/s, 2.4 ps, 2.5%; branch 2 at q = (0, 0, 1/11), ×2, 12 cm⁻¹, 1.8 km/s, 2.4 ps, 2.5%. The modes nearest Γ also stand for the longer waves that the mesh misses, so their shares, and those of the lowest frequencies, depend on the mesh. The four-phonon rates are sampled at random, so the lifetime and share of a mode that is scattered mostly that way can be far off.", "It would be 7% higher without four-phonon scattering, the same with one isotope of each element, and the same by relaxation times. Tunnelling between modes gives 97% of it, or 1.8 W/(m K), which is left out of the shares of the heat above. In grains of 100 nm, whose walls scatter every phonon, it is 1.88 W/(m K), or 100% as much. That includes 1.8 W/(m K) of tunnelling, which was calculated again with the walls' scattering added to the modes' widths. Of the heat in those grains, tunnelling aside, half is carried below 31 cm⁻¹ and nine tenths below 295, and the lowest three branches carry 54%. With tunnelling, the conductivity within such a grain is 2.11 W/(m K) along a, 2.11 along b and 1.43 along c. Tunnelling isn't calculated again for the mean values without four-phonon scattering and with one isotope of each element, but is held at 1.8 W/(m K).", "By the fitted force constants, the lowest optical mode at Γ is 35 cm⁻¹, moving the atoms mostly along c, with 53% of its kinetic energy on Rb (52% on Rb3), 34% on O (18% on O1 and 16% on O2) and 12% on F (10% on F2); and the lowest mode of the waves that double the cell, at X, is 22 cm⁻¹, moving the atoms mostly along c, with 60% of its kinetic energy on Rb (35% on Rb3 and 15% on Rb2), 25% on O (13% on O2 and 12% on O1) and 14% on F. Under 40 cm⁻¹ the fit can be off by tens of cm⁻¹, and can hide a weak instability. A mode can be low because its atoms are heavy, so these shares needn't show which atom is held most loosely.", "At 600 K its phonons are strongly damped. Heat then also shifts their frequencies, which is left out, and can change the value by a third or more. The widths and the four-phonon share may be too high, and the conductivity too low, since the crystal has stiff bonds, with phonons up to 3174 cm⁻¹, and where such bonds swing, as in a molecular ion, this method can overstate four-phonon scattering. Hydrogen's zero-point motion is large, and its effect on the force constants is left out. In our test, r²SCAN gave LiH 1.5 times its measured conductivity, and NaH 3 times a pressed pellet's.", "A separate calculation of its harmonic spectrum, by frozen waves, found no imaginary mode at its own wavevectors."]}, "run_times": {"this_property": ["Drawing of randomly displaced supercells: 3 s on 4 vCPUs (AMD EPYC).", "r²SCAN single point, 40 runs: from 6 s (144 atoms, 1 k-point) to 76 s (240 atoms, 4 k-points) on 16 vCPUs, summing to 11 min.", "r²SCAN DFPT permittivity and Born charges with their ground state (48 atoms, 16 k-points, further k-points of its own for the field's response): 21 s on 16 vCPUs (Intel Xeon).", "phono3py and FourPhonon, phonon Boltzmann transport with three-phonon scattering and randomly sampled four-phonon processes, after a fit of force constants to given forces (48 atoms, 99 three-phonon q-points): 7.8 min on 16 vCPUs (Intel Xeon).", "Together these used 5.2 vCPU-hours."]}}